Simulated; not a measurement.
{"formula": "C12H11ClN4O", "space_group": "P-1", "property": "band gap", "method": {"name": "HSE06, without phonons or spin–orbit coupling, but for the values that name the coupling", "program": "dft", "known_error": ""}, "notes": ["Coordinates of k are in the reciprocal axes of the conventional cell."], "structure": {"cell": {"a": 6.856, "b": 7.725, "c": 10.863, "alpha": 83.12, "beta": 80.72, "gamma": 85.86}, "sites": [["C", "2i", 0.0146, 0.1885, 0.2783], ["C", "2i", 0.0541, 0.2514, 0.3903], ["C", "2i", 0.164, 0.8936, 0.7062], ["C", "2i", 0.1548, 0.5762, 0.2227], ["C", "2i", 0.1692, 0.1821, 0.1693], ["C", "2i", 0.2265, 0.864, 0.4983], ["C", "2i", 0.2249, 0.6987, 0.124], ["C", "2i", 0.2793, 0.3652, 0.5084], ["C", "2i", 0.2873, 0.467, 0.2851], ["C", "2i", 0.4277, 0.7148, 0.0887], ["C", "2i", 0.44, 0.3935, 0.8488], ["C", "2i", 0.4905, 0.4827, 0.249], ["H", "2i", -0.0031, 0.5664, 0.2526], ["H", "2i", 0.1209, 0.7823, 0.0755], ["H", "2i", 0.2093, 0.4837, 0.5455], ["H", "2i", 0.24, 0.2526, 0.5754], ["H", "2i", 0.32, 0.1914, 0.1914], ["H", "2i", 0.2823, 0.3818, 0.8781], ["H", "2i", 0.3143, 0.8471, 0.3126], ["H", "2i", 0.439, 0.3738, 0.493], ["H", "2i", 0.4069, 0.604, 0.7037], ["H", "2i", 0.4738, 0.9559, 0.3867], ["H", "2i", 0.4838, 0.8113, 0.013], ["O", "2i", 0.1466, 0.1621, 0.0631], ["N", "2i", 0.0612, 0.7811, 0.4994], ["N", "2i", 0.2162, 0.3445, 0.389], ["N", "2i", 0.2875, 0.9169, 0.6], ["N", "2i", 0.3459, 0.8948, 0.3892], ["Cl", "2i", 0.2342, 0.9847, 0.8289]], "relaxed_in": "r²SCAN+rVV10", "starting_structure": "a measured one from the Crystallography Open Database"}, "values": {"band_gap_eV": 3.6, "gap_type": "indirect", "valence_top_at": "Γ", "conduction_bottom_at": "zone-boundary point k = (0.5, 0.5, 0.5)", "least_direct_gap_eV": 3.65, "least_direct_gap_at": "zone-boundary point k = (0, 0, 0.5)", "band_gap_with_spin_orbit_eV": 3.6}, "ground_state": {"method": "r²SCAN+rVV10", "program": "dft", "energy_above_hull_meV_per_atom": 256, "band_gap_eV": 2.82, "magnetic_order": "none"}, "notes_on_the_results": {"notes": ["Spin–orbit coupling doesn't change the gap in r²SCAN on this structure, and so is taken not to change HSE06's."]}, "run_times": {"this_property": ["HSE06 single point with band energies (58 atoms, 18 k-points, bands at 6 k-points): 36 s on 32 vCPUs (Intel Xeon).", "r²SCAN single point, 2 runs (58 atoms): 7 s (18 k-points) and 29 s (84 k-points) on 16 vCPUs.", "r²SCAN single point with band energies, 2 runs (58 atoms, 18 k-points): 19 s (bands at 37 k-points) and 25 s (bands at 73 k-points) on 16 vCPUs (Intel Xeon).", "r²SCAN+SOC single point with band energies (58 atoms, 18 k-points, with a search for the band edges over many further k-points): 20 s on 16 vCPUs (AMD EPYC).", "Together these used 46 vCPU-minutes.", "Of these, the runs added for a study of the band edges with spin–orbit coupling (methods run: r²SCAN, r²SCAN+SOC) used 27 vCPU-minutes.", "A calculation may also rest on runs that weren't added for it."]}}